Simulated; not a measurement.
{"formula": "Ti3Ru4Al", "space_group": "I4/mmm", "property": "relaxed structure and formation energy", "method": {"name": "r²SCAN", "program": "dft", "known_error": "On alloys and other crystals with few anions or none in our tests, it missed measured formation enthalpies by 0.05 eV per atom and volumes by 1.5% on average. Its competing phases and elements may have used one too. Put on one zero, their energies agreed within 0.13 meV per atom in nine of ten, but about one magnetic run in fifty ended in another state."}, "notes": ["A learned potential took the relaxation's first steps, and DFT finished it. No distortion of lower symmetry was looked for, except any that an order of spins or orbitals brings, so the crystal may be unstable against one.", "The hull is built from a list of measured and predicted phases of these elements, in the same method. Most of those were relaxed by a learned potential and then loosely by DFT, which in a few left the potential's cell as it was.", "In our tests the cohesive energies of 22 transition metals missed by 0.4 eV per atom on average, and a compound carries its elements' errors in proportion.", "The states at the Fermi level are averaged over about 0.1 eV.", "A label such as Ti1 counts that element's sites, in the structure's order.", "The formation energy is relative to ω-Ti (lower in r²SCAN than its usual form), hcp Ru and fcc Al."], "values": {"formation_energy_eV_per_atom": -0.865, "energy_above_hull_meV_per_atom": 0, "cohesive_energy_eV_per_atom": 6.22, "band_gap_eV": 0.0, "states_at_fermi_level_per_eV_per_atom": 0.33, "unenhanced_sommerfeld_coefficient_mJ_per_K2_per_mol_of_atoms": 0.78, "density_g_per_cm3": 8.45, "volume_Å3_per_atom": 14.11, "magnetic_order": "none", "dimensions_of_bonding": 3, "is_polar": false, "nearest_neighbours_Å": {"Ti–Ru": 2.61, "Ru–Al": 2.64}, "neighbours": {"Ti1": "8 Ru at 2.64 Å, 4 Al at 3.04 Å and 2 Ti at 3.09 Å", "Ti2": "8 Ru (4 at 2.61 and 4 at 2.66 Å), 1 Al at 3.00 Å and 5 Ti (4 at 3.04 and 1 at 3.09 Å)", "Ru": "6 Ti (2 at 2.61, 2 at 2.64 and 2 at 2.66 Å), 2 Al at 2.64 Å and 6 Ru (1 at 3.03, 4 at 3.04 and 1 at 3.07 Å)", "Al": "8 Ru at 2.64 Å and 6 Ti (2 at 3.00 and 4 at 3.04 Å)"}, "lowest_mixture_of_other_formulas": [{"formula": "Ti5Ru6Al", "space_group": "Immm", "share_of_atoms": 0.75, "formation_energy_eV_per_atom": -0.86, "structure_is_from": "Alexandria"}, {"formula": "Ru2TiAl", "space_group": "Fm-3m", "share_of_atoms": 0.25, "formation_energy_eV_per_atom": -0.829, "structure_is_from": "the Materials Project"}], "energy_above_that_mixture_meV_per_atom": -13}, "structure": {"cell": {"a": 4.304, "c": 12.192}, "sites": [["Ti", "2a", 0, 0, 0], ["Ti", "4e", 0, 0, 0.2537], ["Ru", "8g", 0, 0.5, 0.1258], ["Al", "2b", 0, 0, 0.5]], "relaxed_in": "r²SCAN", "before_relaxation": {"source": "a guess, made by putting other elements into another crystal's structure, and relaxing or resizing it with learned potentials", "space_group": "I4/mmm", "cell": {"a": 4.319, "c": 12.205}, "sites": [["Ti", "2a", 0, 0, 0], ["Ti", "4e", 0, 0, 0.2561], ["Ru", "8g", 0, 0.5, 0.1257], ["Al", "2b", 0, 0, 0.5]]}}, "notes_on_the_results": {"notes": ["Another structure of this formula, one from Alexandria in space group Pmmm, lies 15 meV per atom above the crystal.", "The relaxed crystal is itself among the listed phases, one built by analogy with a form of Ru₄AlSi₃.", "No lower state came from starting with parallel or opposed spins."]}, "run_times": {"relaxation_and_ground_state": ["The learned potential PET-MAD, first guess at the structure, which DFT may not use (8 atoms): 11 s on 4 vCPUs (Intel Xeon).", "r²SCAN single point, 9 runs: from 6 s (8 atoms, 256 k-points, light settings) to 22 s (16 atoms, 128 k-points, spin-polarised, light settings) on 4 vCPUs (AMD EPYC), summing to 99 s.", "r²SCAN single point (16 atoms, 144 k-points, spin-polarised, light settings): 10 s on 16 vCPUs (AMD EPYC).", "r²SCAN relaxation (8 atoms, 400 k-points, 5 steps): 9 s on 4 vCPUs (AMD EPYC).", "r²SCAN single point with band energies (8 atoms, 400 k-points, bands at 184 k-points): 18 s on 4 vCPUs (AMD EPYC).", "Together these used 12 vCPU-minutes."]}}